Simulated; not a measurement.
{"formula": "MnF2", "space_group": "P4_2/mnm", "property": "relaxed structure and formation energy", "method": {"name": "r²SCAN+U (U = 1.7 eV on Mn)", "program": "dft", "known_error": "On oxides and halides with a U in our tests, it missed measured formation enthalpies by 0.03 eV per atom and volumes by 1% on average. Its competing phases and elements may have used one too. Put on one zero, their energies agreed within 0.13 meV per atom in nine of ten, but about one magnetic run in fifty ended in another state."}, "notes": ["A learned potential took the relaxation's first steps, and DFT finished it. No distortion of lower symmetry was looked for, except any that an order of spins or orbitals brings, so the crystal may be unstable against one.", "The hull is built from a list of measured and predicted phases of these elements, in the same method. Most of those were relaxed by a learned potential and then loosely by DFT, which in a few left the potential's cell as it was.", "The energies of the metals with a U, and of O₂, F₂ and Cl₂, each have a shift that is fitted to measured formation enthalpies.", "In our tests on fluorides of Cr and Co, the method favoured the metal's higher valence by about 0.2 eV per metal atom, which bears on the energy above the hull.", "The formation energy is relative to Mn's fitted energy and F₂'s fitted energy.", "In our tests on five chlorides and bromides, the gap in r²SCAN with a U was up to 1.5 eV too narrow. We have tested no fluoride, whose gap may be several eV too narrow.", "r²SCAN+U can choose the wrong magnetic order, or give one to a crystal that really has none."], "caution": "Some of these results are doubtful; see the notes after them.", "structure": {"cell": {"a": 4.887, "c": 3.319}, "sites": [["Mn", "2a", 0, 0, 0], ["F", "4f", 0.3051, 0.3051, 0]], "relaxed_in": "r²SCAN+U (U = 1.7 eV on Mn)", "before_relaxation": {"source": "a measured one from the Crystallography Open Database", "space_group": "P4_2/mnm", "cell": {"a": 4.874, "c": 3.311}, "sites": [["Mn", "2a", 0, 0, 0], ["F", "4f", 0.3053, 0.3053, 0]]}}, "values": {"formation_energy_eV_per_atom": -2.953, "energy_above_hull_meV_per_atom": 0, "band_gap_eV": 3.65, "gap_is_direct": false, "least_direct_gap_eV": 3.69, "density_g_per_cm3": 3.89, "volume_Å3_per_atom": 13.21, "magnetic_order": "antiferromagnetic", "kind_of_order_is_decided_in_this_method": true, "net_moment_μB_per_formula_unit": 0.0, "dimensions_of_bonding": 3, "is_polar": false, "nearest_neighbours_Å": {"Mn–F": 2.11}, "neighbours": {"Mn": "6 F (2 at 2.11 and 4 at 2.14 Å) [MnF₆ octahedron, angles 78 to 102°]", "F": "3 Mn (1 at 2.11 and 2 at 2.14 Å)"}, "shortest_distances_of_other_pairs_Å": {"Mn–Mn": 3.32}, "lowest_mixture_of_other_formulas": [{"formula": "Mn7F16", "space_group": "R-3", "share_of_atoms": 0.958, "formation_energy_eV_per_atom": -2.863, "structure_is_from": "Alexandria"}, {"formula": "Mn", "share_of_atoms": 0.042}], "energy_above_that_mixture_meV_per_atom": -209}, "measured": ["Measured at an unlisted temperature: a = 4.874 Å and c = 3.311 Å (Baur and Khan, Acta Crystallographica B, 1971; COD 9007535). The relaxed volume is 0.8% larger. In the measured cell, the relaxed fractional coordinates put every atom within 0.01 Å of its measured place.", "The measured enthalpy of formation is −2.954 eV per atom, at 298 K, from the emf of galvanic cells, taken here to be of the form with space group P4_2/mnm (Jacob and Hajra, Bulletin of Materials Science, 1987).", "The measured magnetic order is antiferromagnetic, at 4.3 K, by neutron diffraction, on a single crystal (Ohhara et al., Journal of Applied Crystallography, 2016).", "The measured ordered moment of its Mn atoms is 5.04 μB, the spin part alone, by magnetic x-ray diffraction (quoted by Strempfer et al., Physical Review B, 2004).", "The measured Néel temperature is 67 K (quoted by Morano et al., arXiv:2412.03545, 2024).", "The measured direction of the moments is along c, by neutron scattering (quoted by Morano et al., arXiv:2412.03545, 2024).", "The measured Weiss temperature is −97 K, fitted from 200 to 300 K, from the magnetic susceptibility (quoted by Johnston, arXiv:1505.00498, 2015).", "The measured bulk modulus is 88.3 GPa, at room temperature, from the elastic constants, on a single crystal (assessed by Jones, thesis, 1976).", "The measured isotropic shear modulus is 30 GPa, at room temperature, from the elastic constants, on a single crystal (assessed by Jones, thesis, 1976). In a magnet, the spins and their domains can soften a measured modulus.", "The measured Debye temperature is 393 K, from room-temperature elastic constants, on a single crystal (assessed by Jones, thesis, 1976).", "The measured highest Raman-active phonon that isn't an LO mode is 476 cm⁻¹, at room temperature, by Raman scattering, on a single crystal (Porto et al., Physical Review, 1967).", "The measured electronic permittivity is 2.25, along c, from 5 to 300 K, by infrared reflectivity, on a single crystal (Schleck et al., arXiv:0910.3137, 2009).", "The measured birefringence is 0.029, for light of 632 nm (quoted by Liu, thesis, 2012).", "The measured elastic constants are C₁₁ = 101.9 GPa, C₁₂ = 79.7 GPa, C₁₃ = 70.9 GPa, C₃₃ = 165.3 GPa, C₄₄ = 30.9 GPa and C₆₆ = 69.7 GPa, at room temperature, by averaging earlier measurements (assessed by Ohlendorf et al., arXiv:2601.19343, 2026). In a magnet, the spins and their domains can soften a measured modulus.", "A measured enthalpy of formation is usually for about 298 K, and from the elements in their standard states. It includes zero-point motion and the heat that the compound and its elements take up from 0 K, which a calculated formation energy leaves out.", "A real order can be non-collinear, or repeat over a longer distance than any of the few arrangements that are calculated.", "A calculated moment is only the spin within a sphere around the atom.", "Measured: band gap 9.0 eV (rutile).", "Measured: density 3980 kg/m³, or 3.98 g/cm³ (tetragonal, 298 K).", "Measured: density 3.98 g/cm³ (given as specific gravity).", "Measured: density 3.891 g/cm³ (298 K).", "Measured: formation enthalpy -855.1 kJ/mol (powder, 298.15 K, solid-state emf).", "Measured: formation enthalpy -803 kJ/mol (298 K).", "Measured: formation enthalpy -795.5 kJ/mol (298 K).", "Measured: volume 13.11 Å³/atom (diffraction).", "Measured: volume 13.10 Å³/atom (diffraction)."], "notes_on_the_results": {"notes": ["Through its 6 F, Mn shares edges with 2 Mn, and corners with 8 Mn (Mn–F–Mn 129°).", "Another structure of this formula, one from the Materials Project in space group Pbcn, is level with the crystal, and its volume is about 2% smaller.", "The relaxed crystal is itself among the listed phases, one from the Materials Project, and the Materials Project or the COD lists a sample in its space group.", "The lowest calculated mixture of competing phases rests on the fitted energy of Mn, with which that metal's compounds are usually off by 0.1 eV for each of its atoms, and seldom by over 0.3. Alloys and other metal-rich compounds of Mn are left out in r²SCAN+U, and one of them might lower the mixture.", "Occupations of the d shells' natural orbitals, out of 1 for each spin, with U = 1.7 eV on Mn: Mn, majority 1.00 × 3, 0.99 × 2 and minority 0.07 × 2, 0.03, 0.02 × 2.", "The band gap is indirect, from X to Γ. The least direct gap lies at Γ."]}, "run_times": {"relaxation_and_ground_state": ["r²SCAN+U single point, 13 runs (spin-polarised): from 5 s (6 atoms, 175 k-points) to 13 s (24 atoms, 32 k-points, light settings) on 4 vCPUs (AMD EPYC), summing to 1.7 min.", "r²SCAN+U relaxation (6 atoms, 175 k-points, spin-polarised, 7 steps): 11 s on 4 vCPUs (AMD EPYC).", "r²SCAN+U single point with band energies, 2 runs (6 atoms, 448 k-points, spin-polarised): 11 s (bands at 39 k-points) and 14 s (bands at 141 k-points) on 4 vCPUs (AMD EPYC).", "Together these used 9.3 vCPU-minutes."]}}